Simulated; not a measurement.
{"formula": "LaFe3(BO3)4", "space_group": "R32", "property": "orbital make-up of the electronic states", "method": {"name": "r²SCAN+U (U = 2.5 eV on Fe), with Löwdin's projections of the states", "program": "our DFT code", "known_error": "In our tests on eleven compounds of Cr to Ni, VASP's U, which acts on other orbitals than our DFT code's, gave the d states 1 to 9 points more of the valence edge, in one made the lowest empty state another band's, and moved the d states' centre up by up to 0.4 eV and the anion's p down by up to 0.6 in the five where those were compared, while another choice of orbitals often changes a share by 10 to 60% of itself."}, "notes": ["Our DFT code projects the states on free atoms' orbitals, made orthogonal by Löwdin's method, and our own script averages over energy, so counts and shares are approximate.", "A shell's centre is the mean energy of the middle 80% of its filled states, over all its element's atoms, and its marks are the means around their 10% and 90% points. Its count includes its share of the bonds, so a formally empty shell has one too.", "What a shell has below the lowest energy that is counted, as in the 2s bands of N, O and F, is left out, so its count can be short.", "Energies are from the valence-band top, and states are counted down to −12 eV. A shell may have gaps between its marks, so its centre is a mean and needn't be a level. Weight in a distant band can pull a mark far out, and the centre too.", "The U lowers the filled states of the shell that it acts on and raises the empty ones, so these figures depend on its size.", "The shares of the highest filled and the lowest empty state are means over any states that are degenerate with them. Those within 0.3 eV can differ, since a flatter band nearby can outweigh that state.", "The rest of the states lies in shells that aren't named, such as most elements' outer s, or in no orbital, as between the atoms. Most metals' empty p shells aren't projected on, so their neighbours' counts and shares take in part of that weight.", "The d shell of La is wide enough to take in part of the neighbours' states, so its weight in the filled states can be too high.", "The f shell of La is empty in the free atom, so its count is mixed in from other states, and its weight in the filled states depends much on the projection.", "The remaining notes are on the crystal's structure and ground state.", "In our tests on oxides, the gap in r²SCAN with a U missed measured ones by 0.5 eV on average, and was about as often too wide as too narrow.", "r²SCAN+U can choose the wrong magnetic order, or give one to a crystal that really has none."], "values": {"filled_shells": {"La 5d": {"electrons_per_atom": 1.1, "centre_eV": -3.4, "lower_mark_eV": -6.2, "upper_mark_eV": -1.4}, "La 4f": {"electrons_per_atom": 0.2, "centre_eV": -2.41, "lower_mark_eV": -5.4, "upper_mark_eV": -0.8}, "Fe 3d": {"electrons_per_atom": 5.6, "centre_eV": -5.93, "lower_mark_eV": -7.6, "upper_mark_eV": -2.0}, "B 2p": {"electrons_per_atom": 1.0, "centre_eV": -4.77, "lower_mark_eV": -6.8, "upper_mark_eV": -2.6}, "O 2p": {"electrons_per_atom": 5.0, "centre_eV": -3.17, "lower_mark_eV": -6.7, "upper_mark_eV": -0.8}}, "shares_within_0.3_eV_of_the_valence_band_top_percent": {"O 2p": 89, "Fe 3d": 8, "La 5d": 1, "the rest": 2}, "shares_within_0.3_eV_of_the_conduction_band_bottom_percent": {"Fe 3d": 91, "O 2p": 6, "B 2p": 1, "the rest": 1}, "shares_of_the_highest_filled_state_percent": {"O 2p": 89, "Fe 3d": 8, "La 5d": 1, "the rest": 2}, "shares_of_the_lowest_empty_state_percent": {"Fe 3d": 92, "O 2p": 4, "B 2p": 2, "La 5d": 1, "the rest": 1}}, "structure": {"cell": {"a": 9.643, "c": 7.686}, "sites": [["La", "3a", 0, 0, 0], ["Fe", "9d", 0.5507, 0, 0], ["B", "3b", 0, 0, 0.5], ["B", "9e", 0.4458, 0, 0.5], ["O", "9e", 0.5891, 0, 0.5], ["O", "9e", 0.8565, 0, 0.5], ["O", "18f", 0.026, 0.2163, 0.1879]], "relaxed_in": "r²SCAN+U (U = 2.5 eV on Fe)", "starting_structure": "a measured one from the Crystallography Open Database"}, "ground_state": {"method": "r²SCAN+U", "program": "our DFT code", "energy_above_hull_meV_per_atom": 15, "magnetic_order": "antiferromagnetic"}, "run_times": {"this_property": ["Our DFT code, r²SCAN+U single point with density of states (40 atoms, 4×4×4 k-mesh, 8×8×8 k-mesh for the density of states, spin-polarised): 99 s on 16 vCPUs (AMD EPYC)."]}}